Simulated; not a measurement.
{"formula": "Sb2Te3", "space_group": "C2/m", "property": "point defect", "of": {"defect": "Sb on Te's site", "site": ["Te", "4i", 0.427, 0, 0.1381]}, "method": {"name": "r²SCAN+rVV10 supercell at one k-point, searched from several starting structures in PBEsol, corrected for its size, and set against HSE06's band edges", "program": "VASP 6.6.1, with our DFT code for the band edges and the permittivity, and pydefect 0.10.1 for the correction", "known_error": "This sort of defect wasn't checked systematically, but donors' levels deeper than 0.1 eV were 0.4 eV from measured ones on average, and anion vacancies' 0.6 eV; formation energies were 0.5 eV off for Schottky and Frenkel pairs, nearly all in halides, and a like calculation of neutral oxygen vacancies was 0.8 eV off."}, "notes": ["Only the nearest neighbours are listed, so longer bonds may be left out.", "The remaining notes are on the crystal's structure and ground state.", "Without spin–orbit coupling, a narrow gap in r²SCAN+rVV10 of a compound of Sb, Te, Hg or Tl can be too wide as well as too narrow.", "With spin–orbit coupling a gap in r²SCAN+rVV10 is usually too narrow, so it needn't be nearer the real one than the gap without."], "caution": "Some of these results are doubtful; see the notes after them.", "structure": {"cell": {"a": 15.457, "b": 4.247, "c": 10.175, "beta": 95.4}, "sites": [["Sb", "4i", 0.0185, 0, 0.2855], ["Sb", "4i", 0.2352, 0, 0.6837], ["Te", "4i", 0.1698, 0, 0.1454], ["Te", "4i", 0.3638, 0, 0.5035], ["Te", "4i", 0.427, 0, 0.1381]], "relaxed_in": "r²SCAN+rVV10", "starting_structure": "a calculated one from the Materials Project"}, "values": {"host_band_gap_eV": 0.52, "stable_charges": [1, -1], "further_charges_may_be_stable": true, "transition_levels": [{"charges": "+1/-1", "above_valence_band_eV": 0.37, "below_conduction_band_eV": 0.15}], "formation_energy_with_fermi_level_at_valence_band_top_eV": {"+1": 0.35, "0": 0.78, "-1": 1.09}, "formation_energy_with_fermi_level_in_mid_gap_eV": 0.61, "growth_for_these_energies": {"favours_the_defect": "most", "chemical_potentials_from_elements_at_0_K_eV": {"Sb": -0.24, "Te": 0.0}, "in_equilibrium_with": ["solid Sb₈Te₉"]}}, "ground_state": {"method": "r²SCAN+rVV10", "program": "our DFT code", "energy_above_hull_meV_per_atom": 35, "magnetic_order": "none"}, "notes_on_the_results": {"notes": ["Charges from +1 to −1 were calculated, in a supercell of 50 atoms whose images lie 10.2 Å apart. There, at one mean-value k-point, away from Γ, VASP relaxed nine defect structures with PBEsol, and then, with r²SCAN+rVV10, the best at each charge that the defect held. A relaxation stops, often at its first step in the second functional, once it is predicted to gain under 4 meV more in the first or 8 meV in the second, and that gain is counted. One that runs out of steps may have up to 50 meV left. The size correction (after Kumagai and Oba) uses a static permittivity of 17 to 183 by axis, from our DFT code's perturbation theory with r²SCAN. That functional gives this crystal a direct gap of only 0.43 eV, so the permittivity is a rough one, from a coarse k-mesh that avoids the points of high symmetry. Of three sites it is on the one that is lowest at a charge of −1, by 0.10 and 0.27 eV in PBEsol. Its other charges were started only there, and on another site its levels may differ.", "Aligned by the mean electrostatic potential, HSE06's valence-band top lies 0.12 eV below r²SCAN+rVV10's, and its conduction-band bottom 0.09 eV above r²SCAN+rVV10's, whose gap is 0.30 eV with the supercell's settings. These values leave out spin–orbit coupling, which narrows the ground state's gap by 0.11 eV. Unless it is said below, a deep level stays put while those edges move, so its depth changes by that edge's shift.", "The level (+1/−1) takes more than one electron at once, but there the charge 0 lies 0.07 eV higher, so near that a negative U isn't shown.", "At a charge of −1, it has 3 Te at 2.88 to 3.36 Å and 2 Sb at 2.99 Å, where Te had 2 Sb at 2.89 Å, and lies 0.7 Å off the site. At a charge of +1, it has 1 Te at 2.82 Å and 2 Sb at 2.96 Å, where Te had 2 Sb at 2.89 Å, and lies 0.5 Å off the site.", "These energies put the crystal 5 meV per atom above its competing phases of other formulas, which is within the functional's error, so it is taken as level with them, which narrows the chemical potentials' range or fixes them.", "At a charge of −1 the defect can capture a hole from the valence-band top, which frees 0.30 eV. Its luminescence isn't settled, since with the atoms held the charge of 0 didn't stay on the defect, so these numbers are only for information. The atoms then move, by 7.2 amu^½ Å in mass-weighted distance, and give 0.30 eV to phonons, so the emission peaks at 0.00 eV. Of that relaxation, 0.02 eV is the correction for the cell's size, mostly for the ions' polarisation beyond it. The motion and its forces are only those within the cell. By the forces that set off that motion, the phonons' mean energy is 9 meV, and so the Huang–Rhys factor is 35. That makes the band 0.12 eV wide at half its height in the cold, and 0.30 eV at 300 K. The two states' parabolas cross 0.00 eV up, which is the classical barrier to capture without light. Any error in HSE06's gap passes into these energies. This capture is at the level (0/−1), 0.30 eV above the valence-band top and 0.21 eV below the conduction-band bottom. That isn't among the levels above, since the state at a charge of 0 misses being stable by 0.07 eV where it comes nearest. In that state, with one unpaired electron and 57% of the atoms' spin on two Sb and five Te, it has 3 Te at 2.91 to 3.44 Å and 2 Sb at 2.95 Å, where Te had 2 Sb at 2.89 Å, and lies 0.6 Å off the site.", "The remaining notes are on the crystal's structure and ground state.", "The crystal lies 35 meV per atom above another structure of this formula, a measured one (COD 9007590) in space group R-3m, whose strongest bonds, judged by their lengths, form layers."]}, "run_times": {"this_property": ["Our DFT code, r²SCAN single point, 2 runs (10 atoms): 9 s (36 k-points) and 16 s (120 k-points) on 4 vCPUs (AMD EPYC).", "Our DFT code, r²SCAN single point with band energies, 4 runs (10 atoms, 81 k-points): from 7 s (bands at 68 k-points) to 13 s (bands at 132 k-points) on 16 vCPUs (AMD EPYC), summing to 39 s.", "Our DFT code, r²SCAN single point with band energies, 3 runs (10 atoms): from 7 s (60 k-points, bands at 4 k-points) to 18 s (81 k-points, bands at 30 k-points) on 4 vCPUs (AMD EPYC), summing to 38 s.", "Our DFT code, HSE06 single point with band energies (10 atoms, 60 k-points, bands at 11 k-points): 5.7 min on 16 vCPUs (AMD EPYC).", "Our DFT code, r²SCAN DFPT permittivity and Born charges with their ground state (10 atoms, 30 k-points): 2.9 min on 16 vCPUs (AMD EPYC).", "Our DFT code, r²SCAN DFPT Γ-point phonons with their ground state (10 atoms, 30 k-points): 6.9 min on 16 vCPUs (AMD EPYC).", "pydefect, finite-size charge corrections, 9 runs: 2 to 3 s each on 4 vCPUs, summing to 22 s.", "Its runs, timed or not, include those on the perfect crystal, and any on an element, but not those behind its hull of competing phases."]}}